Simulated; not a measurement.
{"formula": "Ba2Ag5Al4Ge", "space_group": "Amm2", "property": "optical response and colour of a metal", "method": {"name": "r²SCAN", "program": "dft", "known_error": "In our tests on 21 metals, its reflectance near 633 nm missed the measured one by 4 percentage points in the median, but by 19 to 28 in copper, TiN and AuAl₂, and in an earlier test by 38 in VN."}, "notes": ["The spectrum is that of independent particles, without local fields or spin–orbit coupling. The free electrons' damping isn't calculated, but taken as 0.1 eV. The transitions between bands are smeared by 0.1 eV, and their lifetimes, which would smooth peaks and dips, are left out.", "A reflectance is a flat surface's at normal incidence, and the colour is that of its mirror reflection in daylight. They and ε are means over polarisations. The film is free-standing and has that mean ε, and the sunlight is AM1.5G. The sphere is far smaller than the wavelength, and a value for a range is a mean over photon energy. The dip is the lowest clear local minimum from 390 to 750 nm, and its place is only rough.", "r²SCAN puts the filled d bands of Ag too high, so any transitions from them begin too low, in a true metal by some tenths of an eV.", "The lowest plasmon is taken as the first energy at which ε₁ rises through zero with an ε₂ under 2, or under 5 if that zero is sharp. The strongest peak of energy loss can lie far higher. Over 8 eV ε₁ often grazes zero, so the plasmon can be many eV wide, and another zero could have counted. Its energy hasn't been tested against measurement."], "values": {"unscreened_plasma_energy_of_free_electrons_eV": 2.78, "least_unscreened_plasma_energy_over_polarisations_eV": 2.33, "polarisation_of_plasmon_and_onset": "along a", "lowest_plasmon_eV": 10.1, "interband_onset_eV": null, "reflectance_percent": {"450 nm": 58, "550 nm": 53, "633 nm": 56, "650 nm": 57}, "permittivity_at_633_nm": {"ε1": -0.47, "ε2": 23}, "dip_in_reflectance": {"wavelength_nm": 570, "reflectance_percent": 52}, "interband_ε2": {"0.5 eV": 40, "0.75 eV": 33, "1 eV": 30, "1.25 eV": 29, "1.5 eV": 25, "2 eV": 22, "3 eV": 15, "5 eV": 4.7}, "plasmonic_quality_−ε1/ε2_at_633_nm": 0.02, "colour_CIELAB": {"L*": 79, "a*": 1, "b*": -3, "C*": 3}, "sunlight_absorbed_by_an_opaque_piece_percent": 44, "daylight_through_a_10_nm_film_percent": 21, "width_of_hyperbolic_range_eV": 0.0, "absorption_of_a_small_sphere_in_water_um2_per_um3": {"400 to 700 nm": 13, "700 to 1350 nm": 4.6}, "mean_interband_ε2_from_800_to_2500_nm": 31}, "structure": {"cell": {"a": 5.51, "b": 11.083, "c": 8.73}, "sites": [["Ba", "2a", 0, 0, 0], ["Ba", "2b", 0.5, 0, 0.3609], ["Ag", "2a", 0, 0, 0.6039], ["Ag", "4d", 0, 0.2003, 0.4003], ["Ag", "4e", 0.5, 0.1995, 0.9491], ["Al", "8f", 0.2486, 0.2041, 0.6732], ["Ge", "2b", 0.5, 0, 0.7595]], "relaxed_in": "r²SCAN", "starting_structure": "a calculated one, made by putting other elements into a structure from the Materials Project or the Crystallography Open Database and relaxing it with the learned potential PET-OMat"}, "ground_state": {"method": "r²SCAN", "program": "dft", "energy_above_hull_meV_per_atom": 13, "magnetic_order": "none"}, "notes_on_the_results": {"notes": ["The free electrons' plasma energy is 2.78 eV (3.2 along a, 2.3 along b and 2.7 along c). The plasmon is given for light polarised along a, where the crystal conducts best. That polarisation's ε₁ first rises through zero at 0.62 eV, but with an ε₂ of 37 that is too damped to count as a plasmon. The lowest zero that is sharp, or has little loss, is the plasmon at 10.10 eV.", "For light polarised along a, the ε₂ of the transitions between bands is already over 1 at 0.3 eV, the lowest energy that is looked at, so no onset is given. A clear window, in which it stays under 1 just above the plasmon, is looked for only where the plasmon lies under 5 eV.", "At 633 nm, by axis, ε is −2.2 + 27i along a, 2.5 + 22i along b and −1.8 + 21i along c. Depending on the polarisation, it reflects 60% along a, 53% along b and 56% along c, a contrast of 7 points.", "The absorption of a small sphere of it in water has no strong, clear peak between 0.5 and 5 eV, but rises to 115 μm² per μm³ by 5 eV. The sphere's plasmon needs ε₁ near −3.5 and a small ε₂.", "From 1.81 eV to 2.17 eV, ε₁ is negative for one polarisation and positive for another, and that is the widest of several such stretches. But to count as hyperbolic it has to be larger in size than ε₂ in both, and no such range is 0.05 eV wide. Within that stretch it comes nearest at 2.04 eV, where ε is −3.1 + 24i along a, 3.0 + 20i along b and −1.6 + 19i along c."]}, "run_times": {"this_property": ["r²SCAN single point with independent-particle optics (12 atoms, 216 k-points, 157 bands, k·p interpolation between the k-points): 2.9 min on 4 vCPUs (AMD EPYC)."]}}